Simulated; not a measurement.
{"formula": "Li2ZnSnSe4", "space_group": "Pc", "property": "self-trapping of a carrier as a small polaron", "of": {"carrier": "hole"}, "method": {"name": "r²SCAN supercell at one k-point, searched from several distortions in PBEsol, with the carrier's self-interaction avoided by taking its energy from an orbital of the distorted, neutral cell and its forces from a run with a twentieth of it, and corrected for the cell's size", "program": "VASP 6.6.1, with our DFT code for the permittivities, and pydefect 0.10.1 for the correction", "known_error": "In 34 cases in oxides and halides, of which only three were free holes, it agreed with measurement on whether a carrier traps itself."}, "notes": ["A starting distortion around a single atom was calculated for Se, and for no other element. A lower state may have been missed, since the starting structures covered three of the four sites of Se.", "Only a few of the crystal's bonds and sites were distorted, so a trap elsewhere isn't ruled out.", "The values leave out spin–orbit coupling.", "The remaining notes are on the crystal's structure and ground state.", "The gap in r²SCAN is typically 20 to 30% too narrow, by our tests."], "values": {"trapping_energy_eV": 0.0}, "structure": {"cell": {"a": 6.732, "b": 7.068, "c": 10.738, "beta": 128.78}, "sites": [["Li", "2a", 0, 0.1598, 0], ["Li", "2a", 0.2534, 0.335, 0.755], ["Zn", "2a", 0.7475, 0.3249, 0.2509], ["Sn", "2a", 0.4995, 0.1729, 0.5028], ["Se", "2a", 0.1166, 0.1822, 0.4982], ["Se", "2a", 0.382, 0.3277, 0.2515], ["Se", "2a", 0.6275, 0.1673, 0.0086], ["Se", "2a", 0.8689, 0.3455, 0.7507]], "relaxed_in": "r²SCAN", "starting_structure": "a measured one from the Crystallography Open Database"}, "ground_state": {"method": "r²SCAN", "program": "our DFT code", "energy_above_hull_meV_per_atom": 0, "magnetic_order": "none"}, "notes_on_the_results": {"notes": ["The supercell has 48 atoms, and its images lie 9.8 Å apart. In that cell, at one mean-value k-point, away from Γ, VASP relaxed five starting distortions with PBEsol, and then with r²SCAN the three lowest that stayed localised and the likeliest that didn't. In r²SCAN, at that k-point, the undistorted cell's highest filled orbital is 87% on Se and 7% on Zn, counting only what lies within spheres about the atoms.", "No self-trapped hole was found. Held on a single Se (one with 2 Li, 1 Sn and 1 Zn neighbours), it costs 0.08 eV more than a free hole at the valence-band top, and is on the verge of spreading out. So the trapping energy is given as 0, though that cost is within this method's error. A large polaron, wider than the cell, isn't ruled out."]}, "run_times": {"this_property": ["Our DFT code, r²SCAN single point (16 atoms, 36 k-points): 26 s on 4 vCPUs (Intel Xeon).", "Our DFT code, r²SCAN DFPT Γ-point phonons, permittivity and Born charges with their ground state (16 atoms, 36 k-points, further k-points of its own for the field's response): 2.0 min on 16 vCPUs (AMD EPYC).", "pydefect, finite-size charge corrections, 8 runs: 2 to 6 s each on 4 vCPUs (AMD EPYC), summing to 29 s."]}}